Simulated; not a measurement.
{"formula": "La2Au4Ga3Al", "space_group": "P-4m2", "property": "vacancy", "of": {"defect": "Au vacancy", "site": ["Au", "1a", 0, 0, 0], "charge": 0}, "method": {"name": "r²SCAN supercell, relaxed in a fixed cell", "program": "dft", "known_error": "In 25 pure metals the vacancy's energy was 0.3 eV from the measured one on average and up to 1.1 eV off; no alloy or metallic compound was checked, and of magnetic compounds only two oxides, whose O vacancies were 0.3 and 0.9 eV too high."}, "notes": ["It is in a supercell of 50 atoms that repeats every 9.9 Å.", "Its cell was run without spin, so no moment was looked for.", "In the compound the chemical potential of Au is at most its element's, and wherever it is lower, the vacancy costs less by as much.", "An element's sites are numbered in the order in which the structure lists them.", "The values leave out spin–orbit coupling."], "values": {"formation_energy_with_its_atom_put_in_its_element_eV": 1.33, "the_same_with_no_atom_moved_eV": 1.46, "element_as": "fcc Au (space group Fm-3m)", "change_of_net_moment_muB": null}, "structure": {"cell": {"a": 4.445, "c": 10.531}, "sites": [["La", "2g", 0, 0.5, 0.2476], ["Au", "1a", 0, 0, 0], ["Au", "1b", 0.5, 0.5, 0], ["Au", "2g", 0, 0.5, 0.6274], ["Ga", "1c", 0.5, 0.5, 0.5], ["Ga", "2g", 0, 0.5, 0.8681], ["Al", "1d", 0, 0, 0.5]], "relaxed_in": "r²SCAN", "starting_structure": "a calculated one from the Alexandria database"}, "ground_state": {"method": "r²SCAN", "program": "dft", "energy_above_hull_meV_per_atom": 3, "magnetic_order": "none"}, "notes_on_the_results": {"notes": ["Of the sites that DFT relaxed, the cheapest is Au1.", "Relaxing moves the nearest atoms: 4 Ga by 0.02 Å inwards on average; 4 Au by 0.05 Å inwards on average.", "A learned potential (PET-OMat) gave DFT its first guesses, and found no other low minimum by pushing the atoms around this vacancy. Also relaxed: Au2, 0.02 eV higher (its largest move is Au's 0.10 Å); Au3 from its first guess, 0.54 eV higher (its largest move is Ga's 2.19 Å and its shortest new contact is Ga–Ga at 2.65 Å); Au3 from the undistorted crystal, 0.97 eV higher (its largest move is Ga's 0.33 Å). Part of that comparison is only on the relaxation's coarser k-points."]}, "run_times": {"this_property": ["The learned potential PET-OMat, relaxations of a supercell with a vacancy (49 atoms, 3 defect positions): 55 s on 16 vCPUs (Intel Xeon).", "r²SCAN relaxation in a fixed cell, 5 runs (18 k-points): from 44 s (50 atoms, 4 steps) to 72 s (49 atoms, 6 steps) on 16 vCPUs (AMD EPYC), summing to 5.2 min.", "r²SCAN single point, 6 runs: from 28 s (49 atoms, 18 k-points) to 3.6 min (49 atoms, 144 k-points) on 16 vCPUs (AMD EPYC), summing to 9.5 min.", "r²SCAN single point (10 atoms, 90 k-points): 29 s on 4 vCPUs (AMD EPYC).", "Together these used 4.2 vCPU-hours.", "Its runs, timed or not, include those on the perfect crystal, but not any shared ones behind its element's energy."]}}